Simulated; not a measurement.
{"formula": "BaYCuSe3", "space_group": "Cmcm", "property": "self-trapping of a carrier as a small polaron", "of": {"carrier": "electron"}, "method": {"name": "r²SCAN+rVV10 supercell at one k-point, searched from several distortions in PBEsol, with the carrier's self-interaction avoided by taking its energy from an orbital of the distorted, neutral cell and its forces from a run with a twentieth of it", "program": "VASP 6.6.1, with our DFT code for the permittivities", "known_error": "In 34 cases in oxides and halides, of which only three were free holes, it agreed with measurement on whether a carrier traps itself."}, "notes": ["A starting distortion around a single atom was calculated for Y and Ba, and for no other element.", "Only a few of the crystal's bonds and sites were distorted, so a trap elsewhere isn't ruled out.", "The remaining notes are on the crystal's structure and ground state.", "r²SCAN+rVV10 puts Cu's and Ag's filled d levels too high, so such a compound's gap is typically 0.6 to 1.1 eV too narrow, and can close."], "structure": {"cell": {"a": 4.148, "b": 13.908, "c": 10.591}, "sites": [["Ba", "4c", 0, 0.2538, 0.25], ["Y", "4a", 0, 0, 0], ["Cu", "4c", 0, 0.533, 0.25], ["Se", "4c", 0, 0.9321, 0.25], ["Se", "8f", 0, 0.3648, 0.5616]], "relaxed_in": "r²SCAN+rVV10", "starting_structure": "a calculated one from the Materials Project"}, "values": {"trapping_energy_eV": 0.0}, "ground_state": {"method": "r²SCAN+rVV10", "program": "our DFT code", "energy_above_hull_meV_per_atom": 0, "magnetic_order": "none"}, "notes_on_the_results": {"notes": ["The supercell has 60 atoms, and its images lie 10.6 Å apart. In that cell, at one mean-value k-point, away from Γ, VASP relaxed three starting distortions with PBEsol, in which none bound the electron, and then the likeliest of them with r²SCAN+rVV10. In r²SCAN+rVV10, at that k-point, the undistorted cell's lowest empty orbital is 48% on Y, 25% on Ba, 16% on Se and 12% on Cu, counting only what lies within spheres about the atoms, which would miss much of it if it is s-like.", "No self-trapped electron was found. From the likeliest starting structure it spread too far to count as localised in both functionals, even when the forces that it exerts on the atoms were artificially increased. So the trapping energy is given as 0. A large polaron, wider than the cell, isn't ruled out."]}, "run_times": {"this_property": ["Our DFT code, r²SCAN single point, 2 runs (12 atoms): 16 s (144 k-points) and 19 s (48 k-points) on 4 vCPUs (AMD EPYC).", "Our DFT code, r²SCAN single point with band energies, 2 runs (12 atoms, 48 k-points): 17 s (bands at 8 k-points) and 29 s (bands at 52 k-points) on 4 vCPUs (AMD EPYC).", "Our DFT code, r²SCAN DFPT Γ-point phonons, permittivity and Born charges with their ground state (12 atoms, 96 k-points, further k-points of its own for the field's response): 79 s on 16 vCPUs (AMD EPYC)."]}}